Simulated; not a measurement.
{"formula": "NiZn", "space_group": "P4/mmm", "property": "Bader charges", "method": {"name": "r²SCAN, with Bader's analysis of the density", "program": "our DFT code", "known_error": "In our tests on over 100 crystals, our DFT code's and VASP's mean charges of an element differed by 0.01 e in the median, and by about 0.3 e at most, in perchlorates, where our DFT code's match a calculation with all the electrons."}, "notes": ["A Bader charge is not an oxidation state: in a salt it's usually smaller, and in an alloy it also counts how the atoms share the space.", "Our own script averages the atoms' charges, and gives any maximum of the density on a bond between two like atoms of a non-metal or metalloid to those atoms.", "Electrons between the atoms, as in an electride, count as an atom's unless the density has a maximum there.", "The remaining notes are on the crystal's structure and ground state.", "A real form can lie above another if it is made at high pressure or temperature. DFT can also misrank two forms, as r²SCAN puts rutile above anatase, and hcp Co above bcc."], "caution": "The crystal's structure or ground state is in some doubt; see the notes after the results.", "structure": {"cell": {"a": 2.898, "c": 2.753}, "sites": [["Ni", "1a", 0, 0, 0], ["Zn", "1d", 0.5, 0.5, 0.5]], "relaxed_in": "r²SCAN", "starting_structure": "a calculated one from the Open Quantum Materials Database"}, "values": {"mean_charges_e": {"Ni": -0.23, "Zn": 0.23}, "mean_basin_volumes_Å3": {"Ni": 12.0, "Zn": 11.1}}, "ground_state": {"method": "r²SCAN", "program": "our DFT code", "energy_above_hull_meV_per_atom": 11, "magnetic_order": "none"}, "notes_on_the_results": {"notes": ["The remaining notes are on the crystal's structure and ground state.", "The crystal's relaxation began in space group Pmma with 4 atoms in the primitive cell, and ended within 0.03 Å of the higher symmetry of space group P4/mmm.", "The crystal lies 11 meV per atom above another structure of this formula, one from the Materials Project in space group P4/mmm too, with much the same sites.", "The lower structure of this formula is probably the crystal itself, calculated on other k-points, so the energy above the hull may be only their error."]}, "run_times": {"this_property": ["Our DFT code, r²SCAN single point with Bader charges (2 atoms, 8,704 k-points): 22 s on 4 vCPUs (Intel Xeon)."]}}